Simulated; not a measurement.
{"formula": "YFeRuSi2", "space_group": "I-4m2", "property": "orbital make-up of the electronic states", "method": {"name": "r²SCAN, with Löwdin's projections of the states", "program": "our DFT code", "known_error": "In our tests on 61 crystals, our DFT code and VASP agreed within 0.05 eV on a centre and 1 point on a share nine times in ten, but another choice of orbitals often changes a share by 10 to 60% of itself, and typically moves a centre by 0.1 eV, or by 0.3 for an early metal's d and 0.7 for a metal's p."}, "notes": ["Our DFT code projects the states on free atoms' orbitals, made orthogonal by Löwdin's method, and our own script averages over energy, so counts and shares are approximate.", "A shell's centre is the mean energy of the middle 80% of its filled states, over all its element's atoms, and its marks are the means around their 10% and 90% points. Its count includes its share of the bonds, so a formally empty shell has one too.", "Energies are from the Fermi level, and states are counted down to −12 eV, or −17 for Y 4d and Si 3p. A shell may have gaps between its marks, so its centre is a mean and needn't be a level. Weight in a distant band can pull a mark far out, and the centre too.", "Densities of states are of both spins, and are converged to about 5%, except beside narrow peaks and in dips. Those at the Fermi level are averaged over about 0.1 eV, so beside a steep edge they take in its tail.", "The rest of the states lies in shells that aren't named, such as most elements' outer s, or in no orbital, as between the atoms. Most metals' empty p shells aren't projected on, so their neighbours' counts and shares take in part of that weight.", "The d shell of Y is wide enough to take in part of the neighbours' states, so its weight in the filled states and at the Fermi level can be too high.", "The remaining notes are on the crystal's structure and ground state.", "r²SCAN puts the magnetic metals Cr, Fe and Co too low in energy beside many of their compounds, so one that has been made can seem unstable, most of all where that element is among its competing phases.", "r²SCAN can give a metal moments that are too large, or that the real one lacks, and can choose the wrong order."], "caution": "The crystal's structure or ground state is in some doubt; see the notes after the results.", "structure": {"cell": {"a": 3.959, "c": 10.183}, "sites": [["Y", "2a", 0, 0, 0], ["Fe", "2c", 0, 0.5, 0.25], ["Ru", "2d", 0, 0.5, 0.75], ["Si", "4e", 0, 0, 0.3792]], "relaxed_in": "r²SCAN", "starting_structure": "a calculated one from the Alexandria database"}, "values": {"filled_shells": {"Y 4d": {"electrons_per_atom": 2.2, "centre_eV": -2.85, "lower_mark_eV": -7.9, "upper_mark_eV": -0.5}, "Fe 3d": {"electrons_per_atom": 6.7, "centre_eV": -2.78, "lower_mark_eV": -4.6, "upper_mark_eV": -0.8}, "Ru 4d": {"electrons_per_atom": 7.6, "centre_eV": -2.77, "lower_mark_eV": -5.2, "upper_mark_eV": -0.9}, "Si 3p": {"electrons_per_atom": 3.0, "centre_eV": -3.66, "lower_mark_eV": -6.3, "upper_mark_eV": -1.3}}, "states_at_the_fermi_level_per_eV_per_atom": 0.49, "mean_states_per_eV_per_atom_in_ranges_from_the_fermi_level": {"−1.5 to 0 eV": 0.65, "−0.3 to 0 eV": 0.47, "0 to 0.3 eV": 0.42, "0 to 1.5 eV": 0.63}, "shares_at_the_fermi_level_percent": {"Fe 3d": 43, "Ru 4d": 22, "Y 4d": 17, "Si 3p": 10, "the rest": 8}, "states_at_the_fermi_level_per_eV_per_atom_of_its_element": {"Y 4d": 0.41, "Fe 3d": 1.05, "Ru 4d": 0.54, "Si 3p": 0.12}}, "ground_state": {"method": "r²SCAN", "program": "our DFT code", "energy_above_hull_meV_per_atom": 27, "magnetic_order": "antiferromagnetic"}, "notes_on_the_results": {"notes": ["Within 1.5 eV of the Fermi level the density of states, per eV and atom and averaged over about 0.1 eV, is highest (0.87) at +0.50 eV. Within 1.5 eV of the Fermi level it is lowest (0.39) at +0.20 eV.", "The remaining notes are on the crystal's structure and ground state.", "In its magnetic order, a distortion strains the crystal by up to 0.5% and shifts atoms by up to 0.02 Å, which is averaged out in the structure that is given."]}, "run_times": {"this_property": ["Our DFT code, r²SCAN single point with density of states (10 atoms, 500 k-points, 2,916-point k-mesh for the density of states, spin-polarised): 1.8 min on 16 vCPUs (AMD EPYC)."]}}